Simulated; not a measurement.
{"formula": "SrSiF6", "space_group": "R-3m", "property": "large polarons", "method": {"name": "r²SCAN, by Fröhlich's model and Feynman's solution of it, from the band masses, the Born charges and the vibrations at Γ", "program": "dft", "known_error": "In our tests on six simple semiconductors and halides, the electrons' coupling lay within 20% of the value that follows from measurements in five (listed by Devreese, arXiv:cond-mat/0004497) and was half of it in CuCl (whose measured phonon we took from memory), and holes, edges of d or f bands and compounds of Pb, Bi or Po weren't tested."}, "notes": ["Masses are in electron masses, at the polar phonons' energy from each band edge, and α is the Fröhlich coupling. The model leaves out short-range forces, which can trap a carrier whatever its α.", "The remaining notes are on the crystal's structure and ground state.", "The gap of a halide in r²SCAN is typically 25 to 35% too narrow, by our tests."], "caution": "Some of these results are doubtful; see the notes after them.", "values": {"electron_frohlich_coupling": null, "electron_polaron_binding_meV": null, "electron_polaron_mass_m_e": null, "hole_frohlich_coupling": null, "hole_polaron_binding_meV": null, "hole_polaron_mass_m_e": null, "mean_longitudinal_polar_phonon_meV": null}, "structure": {"cell": {"a": 6.968, "c": 6.643}, "sites": [["Sr", "3a", 0, 0, 0], ["Si", "3b", 0, 0, 0.5], ["F", "18h", 0.1129, 0.8871, 0.651]], "relaxed_in": "r²SCAN", "starting_structure": "a calculated one, made by putting other elements into a structure from the Materials Project or the Crystallography Open Database and relaxing it with the learned potential PET-OMat"}, "ground_state": {"method": "r²SCAN", "program": "dft", "energy_above_hull_meV_per_atom": 0, "magnetic_order": "none"}, "notes_on_the_results": {"notes": ["A vibration at Γ is too near zero to tell whether the crystal would distort. It lies at 15i cm⁻¹, and its kinetic energy is 100% F.", "ε∞ is 2.12. What follows is for the undistorted crystal, and leaves out any vibration that stays imaginary with the long wave's own field. By the others, 1/ε∞ − 1/ε₀, as a mean over directions, is 0.354. The longitudinal polar modes that screen most lie between 23 and 103 meV. One mean stands for them only roughly. Of all this, only ε∞ counts as a value.", "Electrons, at Γ: the conductivity mass is 0.51, and α uses ⟨√m⟩² = 0.51. Summed over the polar modes, α is 4.71, and with a mean phonon of 44 meV the length √(ħ/2mω) is 13.0 Å. The polaron is bound by 223 meV, and its mass is 1.7. None of these numbers for the electrons counts as a value, since the crystal may distort.", "Holes, at Γ: the conductivity mass is 2.9, and α uses ⟨√m⟩² = 3.1. Summed over the polar modes, α is 11.43, and with a mean phonon of 45 meV the length √(ħ/2mω) is 5.3 Å. The polaron is bound by 745 meV, and its mass is 1100. With the band's anisotropy, the coupling is taken to add to the polaron's mass as α = 12.71 would in a round band. By direction and band, the masses run from about 2.2 to 7.4 or more, so one mass stands for them only roughly. The polaron's binding and mass are unsure, since so strongly coupled a carrier may well trap itself and hop, which a large polaron's model doesn't describe. None of these numbers for the holes counts as a value, since the crystal may distort.", "The remaining notes are on the crystal's structure and ground state.", "Learned potentials relaxed some other structures of this formula and put them higher, and DFT didn't calculate them, so one may still be lower."]}, "run_times": {"this_property": ["r²SCAN DFPT Γ-point phonons, permittivity and Born charges with their ground state (8 atoms, 5×5×5 k-mesh, further k-points of its own for the field's response): 11 s on 16 vCPUs (AMD EPYC).", "r²SCAN single point with band energies (8 atoms, 5×5×5 k-mesh, bands at 56 k-points): 7 s on 4 vCPUs (AMD EPYC).", "Together these used 3.4 vCPU-minutes."]}}